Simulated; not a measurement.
{"formula": "Ca2Au3Bi", "space_group": "Pmm2", "property": "optical response and colour of a metal", "method": {"name": "r²SCAN", "program": "dft", "known_error": "In our tests on 21 metals, its reflectance near 633 nm missed the measured one by 4 percentage points in the median, but by 19 to 28 in copper, TiN and AuAl₂, and in an earlier test by 38 in VN."}, "notes": ["The spectrum is that of independent particles, without local fields or spin–orbit coupling. The free electrons' damping isn't calculated, but taken as 0.1 eV. The transitions between bands are smeared by 0.1 eV, and their lifetimes, which would smooth peaks and dips, are left out.", "A reflectance is a flat surface's at normal incidence, and the colour is that of its mirror reflection in daylight. They and ε are means over polarisations. The film is free-standing and has that mean ε, and the sunlight is AM1.5G. The sphere is far smaller than the wavelength, and a value for a range is a mean over photon energy. The dip is the lowest clear local minimum from 390 to 750 nm, and its place is only rough.", "r²SCAN puts the filled d bands of Au too high, so any transitions from them begin too low, in a true metal by some tenths of an eV.", "The lowest plasmon is taken as the first energy at which ε₁ rises through zero with an ε₂ under 2, or under 5 if that zero is sharp. The strongest peak of energy loss can lie far higher."], "structure": {"cell": {"a": 3.585, "b": 4.674, "c": 8.681}, "sites": [["Ca", "1a", 0, 0, 0], ["Ca", "1b", 0, 0.5, 0.4378], ["Au", "1c", 0.5, 0, 0.297], ["Au", "1c", 0.5, 0, 0.6099], ["Au", "1d", 0.5, 0.5, 0.1316], ["Bi", "1d", 0.5, 0.5, 0.795]], "relaxed_in": "r²SCAN", "starting_structure": "a calculated one from the Alexandria database"}, "values": {"unscreened_plasma_energy_of_free_electrons_eV": 4.98, "least_unscreened_plasma_energy_over_polarisations_eV": 4.37, "polarisation_of_plasmon_and_onset": "along a", "lowest_plasmon_eV": 2.1, "interband_onset_eV": null, "width_of_clear_window_above_plasmon_eV": 0.0, "reflectance_percent": {"450 nm": 42, "550 nm": 39, "633 nm": 54, "650 nm": 57}, "permittivity_at_633_nm": {"ε1": -1.7, "ε2": 12}, "dip_in_reflectance": {"wavelength_nm": 570, "reflectance_percent": 37}, "interband_ε2": {"0.5 eV": 12, "0.75 eV": 11, "1 eV": 9.7, "1.25 eV": 14, "1.5 eV": 13, "2 eV": 11, "3 eV": 12, "5 eV": 5.5}, "plasmonic_quality_−ε1/ε2_at_633_nm": 0.15, "colour_CIELAB": {"L*": 70, "a*": 7, "b*": -1, "C*": 8}, "sunlight_absorbed_by_an_opaque_piece_percent": 43, "daylight_through_a_10_nm_film_percent": 34, "width_of_hyperbolic_range_eV": 0.0, "absorption_of_a_small_sphere_in_water_um2_per_um3": {"400 to 700 nm": 20, "700 to 1350 nm": 7.8}, "mean_interband_ε2_from_800_to_2500_nm": 12}, "ground_state": {"method": "r²SCAN", "program": "dft", "energy_above_hull_meV_per_atom": 58, "magnetic_order": "none"}, "notes_on_the_results": {"notes": ["The free electrons' plasma energy is 4.98 eV (6.0 along a, 4.4 along b and 4.4 along c). The plasmon is given for light polarised along a, where the crystal conducts best. With the transitions between bands, the lowest plasmon lies at 2.10 eV, where that polarisation's ε₁ rises through zero and ε₂, with the free electrons' part, is 1.8. By axis, the lowest plasmons are: 2.10 eV along a, none under 8 eV (a zero at 0.93 eV is too damped) along b and none under 8 eV (a zero at 0.98 eV is too damped) along c.", "Up to 8 eV, the mean ε₂ of the transitions between bands has a local peak of 18 at 1.7 eV. For light polarised along a, the ε₂ of the transitions between bands is already over 1 at 0.3 eV, the lowest energy that is looked at, so no onset is given. It is over 1 at the plasmon, so no clear window, in which it would stay under 1, opens there.", "At 633 nm, by axis, ε is −2.4 + 2.1i along a, 6.2 + 17i along b and −8.9 + 16i along c. Depending on the polarisation, it reflects 54% along a, 46% along b and 63% along c, a contrast of 17 points.", "Between 0.5 and 5 eV, a small sphere of it in water absorbs with its most prominent peak at 1.92 eV, where its cross-section for each volume is 34 μm² per μm³ and ε is −3.0 + 2.3i for the polarisation that absorbs most. By 5 eV that cross-section has risen further, to 81. The sphere's plasmon needs ε₁ near −3.5 and a small ε₂.", "From 0.94 eV to 3.27 eV, ε₁ is negative for one polarisation and positive for another, and that is the widest of several such stretches. But to count as hyperbolic it has to be larger in size than ε₂ in both, and no such range is 0.05 eV wide. Within that stretch it comes nearest at 1.64 eV, where ε is −6.4 + 3.0i along a, 8.3 + 16i along b and 7.6 + 29i along c."]}, "run_times": {"this_property": ["r²SCAN single point with independent-particle optics (6 atoms, 432 k-points, 216-point k-mesh for the optics, 98 bands, k·p interpolation between the k-points): 89 s on 4 vCPUs (AMD EPYC)."]}}